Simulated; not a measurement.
{"material": "amorphous Hf₅₀Mg₅₀ oxide", "family": "amorphous high-κ oxides", "design": {"base": "Hf", "second": "Mg", "second_percent": 50, "third": null, "third_percent": 0, "fourth": null, "fourth_percent": 0, "nitrogen": 0}, "nominal_atomic_percent": {"Hf": 20.0, "Mg": 20.0, "O": 60.0}, "method": "One cell of this glass, which learned potentials quenched from the melt and DFT then relaxed. One cell's values scatter about the glass's. Springs kept the hot anions from pairing. So fast a quench leaves more disorder than a real glass has, and the composition may really crystallise or unmix. VASP then calculated the cells in r²SCAN+rVV10 at one k-point, without spin. A cell counts as relaxed if no force is over 0.15 eV/Å. A learned potential proposes how the ions follow a strain or a field, and directions in which it slides are pinned. That can leave one cell's modulus a fifth too high. The moduli are Voigt's averages, an upper bound. Neighbours are counted within 1.32 times the cation's usual distance to its three nearest anions, and their means are over the cations. The mean bond length averages each kind of bond's median. The formation energy is from the elements' crystals and molecules, whose runs had their own cutoff and k-meshes, with no correction. The electrons' responses are plain r²SCAN's. The spectrum is of independent electrons on a finer mesh, with the empty bands raised by HSE06's shift. Tauc's line is fitted where α is 30,000 to 200,000 per cm, and no gap is given where it ends well below the cells' lowest transitions. The index is at 633 nm, from ε∞ in a finite field, with that spectrum's dispersion.", "check_against_measurements": {"summary": "Against measurements on dense films and bulk glasses of oxides and oxynitrides, this method's mean error, and its root-mean-square error in a change, were: density 1% low and 5% (45 cases); Young's modulus 18% low and 21% (29 cases); index 1% high and 3% (34 cases); dielectric constant κ 3% low and 37% (76 cases); Tauc gap 13% low and 23% (31 cases, and 1 with no value). Over amorphous materials of all sorts, they were 1% high and 2% for 50 bond lengths, and 1% high and 13% for 53 coordination numbers. No formation energy or thermal conductivity was compared.", "properties": {"density": {"bar": "met", "least_change_taken_as_resolved": "12%"}, "Young's modulus": {"bar": "missed, with an error in a change of 21% (23% among films), against a bar of 11% and 64% for predicting no change", "least_change_taken_as_resolved": "26%"}, "refractive index": {"bar": "missed, with an error in a change of 4.1% among films, against a bar of 3.5% and 19% for predicting no change", "least_change_taken_as_resolved": "7%"}, "dielectric constant κ": {"bar": "missed, with an error in a change of 37% (45% among films), against a bar of 15% and 90% for predicting no change", "least_change_taken_as_resolved": "57%"}, "Tauc gap": {"bar": "missed, with an error in a change of 23%, against a bar of 9% and 39% for predicting no change", "least_change_taken_as_resolved": "26%"}, "mean bond length": {"bar": "missed, with an error in a change of 2.7% among films, against a bar of 2% and 22% for predicting no change", "least_change_taken_as_resolved": "4%"}, "mean coordination number": {"bar": "missed, with an error in a change of 13% (15% among films), against a bar of 10% and 69% for predicting no change", "least_change_taken_as_resolved": "17%"}}}, "atoms_in_the_cell": {"Hf": 20, "Mg": 20, "O": 60}, "density_g_per_cm3": 7.133, "youngs_modulus_gpa": 122.807, "mean_coordination": 5.6, "mean_bond_length_angstrom": 2.08, "formation_energy_ev_per_atom": -3.388, "static_dielectric_constant": 16.202, "refractive_index": 1.946, "tauc_gap_ev": 5.546, "bulk_modulus_gpa": 122.41, "shear_modulus_gpa": 46.071, "electronic_dielectric_constant": 3.691, "hse06_gap_between_levels_at_gamma_ev": 5.428, "failures": [], "structure_from_the_learned_potential": {"cubic_cell_side_angstrom": 10.557, "positions_angstrom": {"Hf": [[7.786, 7.651, 2.549], [0.756, 2.1, 4.246], [5.912, 3.879, 9.062], [4.505, 8.614, 4.125], [6.513, 6.416, 6.144], [3.504, 6.142, 8.291], [6.394, 0.365, 9.355], [1.453, 2.837, 1.057], [1.796, 9.76, 2.063], [9.867, 9.734, 4.88], [0.577, 4.138, 8.861], [8.434, 3.773, 6.863], [3.036, 0.372, 5.776], [3.995, 2.238, 3.566], [2.705, 5.286, 3.368], [9.512, 8.925, 8.151], [6.783, 7.195, 9.158], [1.918, 9.674, 9.118], [6.511, 4.201, 3.857], [4.881, 8.798, 0.887]], "Mg": [[2.21, 6.566, 0.564], [9.351, 1.264, 9.448], [6.012, 1.696, 6.42], [3.657, 4.051, 6.157], [9.744, 4.806, 3.194], [5.555, 5.73, 1.15], [1.921, 7.581, 5.629], [9.471, 6.729, 5.981], [4.556, 9.033, 7.624], [6.302, 0.185, 2.972], [5.294, 2.177, 0.952], [8.361, 1.896, 4.179], [9.902, 7.707, 0.432], [8.394, 3.396, 0.972], [9.399, 0.365, 1.634], [3.245, 2.306, 8.433], [0.986, 4.614, 5.955], [7.204, 9.558, 6.031], [0.134, 7.413, 3.122], [0.266, 1.597, 7.178]], "O": [[9.009, 7.943, 4.285], [2.976, 8.104, 8.427], [4.003, 7.002, 1.187], [7.897, 7.806, 7.105], [1.891, 5.658, 9.396], [5.224, 5.793, 9.66], [6.028, 8.805, 2.662], [4.486, 4.279, 3.147], [7.203, 2.854, 5.408], [9.344, 6.377, 2.023], [5.809, 0.21, 0.823], [2.952, 9.707, 0.215], [0.438, 8.41, 9.473], [7.038, 2.532, 7.985], [7.732, 10.554, 4.331], [1.125, 7.919, 1.481], [8.202, 10.216, 9.123], [5.024, 2.017, 9.515], [5.593, 8.999, 9.422], [7.189, 5.205, 7.953], [5.919, 10.499, 7.294], [9.958, 0.803, 3.536], [9.633, 2.763, 8.215], [10.105, 5.148, 7.226], [6.625, 5.953, 2.921], [6.438, 3.878, 0.486], [1.024, 9.027, 3.871], [0.995, 0.551, 5.743], [4.169, 4.093, 8.043], [2.593, 5.803, 6.508], [3.407, 8.972, 5.878], [10.267, 3.798, 0.11], [0.255, 0.218, 8.59], [8.349, 1.533, 0.505], [3.227, 7.064, 4.054], [0.34, 3.249, 2.726], [1.632, 3.167, 7.218], [2.381, 3.613, 4.537], [5.37, 4.942, 5.498], [4.142, 2.154, 5.845], [8.244, 3.562, 2.956], [2.39, 0.97, 3.737], [3.673, 9.453, 2.489], [8.109, 5.341, 5.332], [5.922, 2.17, 2.978], [9.021, 10.292, 6.584], [9.945, 2.935, 5.484], [4.746, 0.17, 4.429], [0.141, 8.235, 6.446], [2.06, 4.887, 1.585], [9.0, 9.028, 1.68], [5.258, 7.148, 7.545], [0.682, 5.826, 4.286], [3.05, 0.355, 7.821], [6.14, 8.082, 5.135], [1.876, 2.752, 9.705], [8.707, 7.429, 9.457], [6.654, 7.41, 0.645], [0.806, 0.792, 1.202], [3.376, 2.289, 1.652]]}}, "structure_relaxed_by_dft": {"cubic_cell_side_angstrom": 10.53, "positions_angstrom": {"Hf": [[7.754, 7.633, 2.56], [0.757, 2.099, 4.242], [5.886, 3.877, 9.04], [4.504, 8.579, 4.119], [6.514, 6.394, 6.131], [3.5, 6.132, 8.254], [6.41, 0.384, 9.357], [1.438, 2.84, 1.038], [1.789, 9.757, 2.074], [9.842, 9.717, 4.869], [0.578, 4.135, 8.821], [8.406, 3.759, 6.853], [3.027, 0.355, 5.76], [3.976, 2.222, 3.565], [2.688, 5.275, 3.34], [9.503, 8.883, 8.135], [6.765, 7.189, 9.134], [1.92, 9.657, 9.108], [6.485, 4.179, 3.842], [4.865, 8.785, 0.884]], "Mg": [[2.199, 6.57, 0.547], [9.361, 1.25, 9.437], [5.989, 1.689, 6.411], [3.648, 4.049, 6.131], [9.713, 4.797, 3.173], [5.545, 5.726, 1.141], [1.909, 7.567, 5.596], [9.46, 6.707, 5.955], [4.541, 9.033, 7.629], [6.284, 0.189, 2.973], [5.271, 2.178, 0.955], [8.348, 1.896, 4.171], [9.871, 7.685, 0.448], [8.362, 3.393, 0.958], [9.353, 0.368, 1.622], [3.24, 2.299, 8.396], [0.987, 4.609, 5.928], [7.187, 9.526, 6.025], [0.122, 7.401, 3.116], [0.251, 1.597, 7.148]], "O": [[8.994, 7.913, 4.288], [2.975, 8.091, 8.428], [3.99, 6.983, 1.194], [7.879, 7.787, 7.099], [1.892, 5.645, 9.358], [5.199, 5.791, 9.628], [6.012, 8.791, 2.651], [4.46, 4.261, 3.153], [7.179, 2.843, 5.398], [9.314, 6.361, 2.013], [5.785, 0.214, 0.837], [2.948, 9.695, 0.236], [0.45, 8.384, 9.472], [7.02, 2.518, 7.976], [7.721, 10.523, 4.318], [1.122, 7.91, 1.495], [8.206, 10.171, 9.115], [5.005, 2.016, 9.496], [5.588, 8.986, 9.403], [7.174, 5.188, 7.933], [5.921, 10.473, 7.287], [9.94, 0.8, 3.512], [9.603, 2.751, 8.202], [10.078, 5.137, 7.195], [6.602, 5.933, 2.91], [6.407, 3.885, 0.494], [1.034, 8.991, 3.886], [0.989, 0.545, 5.727], [4.154, 4.083, 8.012], [2.584, 5.792, 6.478], [3.407, 8.937, 5.869], [10.23, 3.782, 0.098], [0.267, 0.213, 8.547], [8.278, 1.524, 0.476], [3.225, 7.034, 4.043], [0.339, 3.247, 2.718], [1.623, 3.158, 7.18], [2.36, 3.597, 4.517], [5.362, 4.918, 5.493], [4.122, 2.146, 5.82], [8.224, 3.542, 2.945], [2.375, 0.944, 3.714], [3.657, 9.409, 2.498], [8.1, 5.319, 5.311], [5.905, 2.168, 2.971], [8.996, 10.26, 6.575], [9.904, 2.905, 5.476], [4.733, 0.162, 4.419], [0.15, 8.211, 6.44], [2.053, 4.876, 1.555], [8.971, 9.011, 1.687], [5.245, 7.147, 7.512], [0.674, 5.811, 4.271], [3.069, 0.343, 7.802], [6.165, 8.042, 5.086], [1.873, 2.751, 9.66], [8.697, 7.383, 9.436], [6.644, 7.391, 0.647], [0.776, 0.794, 1.16], [3.354, 2.288, 1.653]]}}, "run_times": ["melt and quench on the learned potential PET-MAD-S 1.6 (with VASP's single points, to correct its pressure), 6 runs (100 atoms): 4,756 to 6,563 s each on 4 vCPUs (AMD EPYC).", "r²SCAN+rVV10 relaxation in VASP, 6 runs (100 atoms): 253 to 462 s each on 16 vCPUs (AMD EPYC, Intel Xeon).", "r²SCAN response to a field in VASP, 4 runs (100 atoms): 616 to 1,814 s each on 16 vCPUs (AMD EPYC, Intel Xeon).", "r²SCAN+rVV10 force constants in VASP, 4 runs (100 atoms): 693 to 1,079 s each on 16 vCPUs (AMD EPYC).", "r²SCAN+rVV10 elastic constants in VASP, 6 runs (100 atoms): 748 to 1,089 s each on 16 vCPUs (AMD EPYC, Intel Xeon).", "HSE06 levels in VASP, 4 runs (100 atoms): 142 to 311 s each on 16 vCPUs (AMD EPYC).", "r²SCAN optical spectrum in VASP, 4 runs (100 atoms): 419 to 803 s each on 16 vCPUs (AMD EPYC, Intel Xeon)."]}